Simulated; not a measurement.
{"formula": "CdPdF6", "space_group": "R-3", "property": "point defect", "of": {"defect": "Eu on Cd's site"}, "method": {"name": "r²SCAN supercell at one k-point, searched from several starting structures in PBEsol, corrected for its size, and set against HSE06's band edges", "program": "VASP 6.6.1, with our DFT code for the band edges and the permittivity, and pydefect 0.10.1 for the correction", "known_error": "Levels of a 4f shell weren't checked against measurement, but in r²SCAN Eu's lay 1.1 and 2.9 eV nearer the valence band, in two crystals, than an empirical model of spectra puts them; formation energies were 0.5 eV off for Schottky and Frenkel pairs, nearly all in halides, and a like calculation of neutral oxygen vacancies was 0.8 eV off."}, "notes": ["Charges from +3 to −1 were calculated, in a supercell of 64 atoms whose images lie 10.2 Å apart. There, at one mean-value k-point, away from Γ, VASP relaxed 16 defect structures with PBEsol, and then, with r²SCAN, the best at each charge that the defect held. A relaxation stops, often at its first step in the second functional, once it is predicted to gain under 4 meV more in the first or 8 meV in the second, and that gain is counted. One that runs out of steps may have up to 50 meV left. The size correction (after Kumagai and Oba) uses a static permittivity of 5.4 to 6.2 by axis.", "Where Eu has a partly filled d or f shell, its levels are less sure, since r²SCAN misplaces such a shell. Spin–orbit coupling is left out, though it is strong in the f shell of Eu.", "Each charge's spin was set by Hund's rule. Only the nearest neighbours are listed, so longer bonds may be left out.", "The remaining notes are on the crystal's structure and ground state.", "In our tests on compounds of Rh, Ir, Pd, Pt or Au with oxygen or a halogen, the gap in r²SCAN was typically 30 to 50% narrower than HSE06's, which may itself be too wide."], "caution": "Some of these results are doubtful; see the notes after them.", "structure": {"cell": {"a": 5.085, "c": 14.476}, "sites": [["Cd", "3a", 0, 0, 0], ["Pd", "3b", 0, 0, 0.5], ["F", "18f", 0.0217, 0.3673, 0.0892]], "relaxed_in": "r²SCAN", "starting_structure": "a calculated one from the Materials Project"}, "values": {"stable_charges": null, "transition_levels": null, "formation_energy_with_fermi_level_at_valence_band_top_eV": null, "formation_energy_with_fermi_level_in_mid_gap_eV": null}, "ground_state": {"method": "r²SCAN", "program": "our DFT code", "energy_above_hull_meV_per_atom": 0, "magnetic_order": "none"}, "notes_on_the_results": {"notes": ["The band edges are HSE06's, by our DFT code, 4.1 eV apart. Aligned by the mean electrostatic potential, HSE06's valence-band top lies 1.27 eV below r²SCAN's, and its conduction-band bottom 0.51 eV above r²SCAN's, whose gap is 2.31 eV with the supercell's settings. Unless it is said below, a deep level stays put while those edges move, so its depth changes by that edge's shift.", "The defect's levels aren't settled, since at a charge of 0 and −1 a run didn't finish or didn't settle.", "The study goes on without counting those runs of the defect, so none of the numbers below is settled. That leaves no calculated state at a charge of 0 and −1, though one there may be stable. It may lie far lower, so any formation energy below may be far too high, and any charge beyond those that were calculated is a guess. As the Fermi level rises through the gap, the defect's charge goes from +1 to 0. (+1/0) isn't settled: at a charge of 0, a state that holds its electron may be missing. It isn't known whether the defect can turn negative.", "At a charge of +1, with six unpaired electrons and 98% of the atoms' spin on one Eu, it has 6 F at 2.26 Å, where Cd had 6 F at 2.23 Å.", "Formation energy, not settled: 0.14 eV with the Fermi level in mid-gap (−1.90 eV at the valence-band top and 1.93 eV or less at the conduction-band bottom), under the conditions of growth that favour the defect most, with chemical potentials, counted from the elements at 0 K, of −12.70 eV for Eu and −5.73 eV for Cd, in equilibrium with solid EuF₃ from the Materials Project and solid PdF₃ from our own calculations. Where the energy is below zero, the defect would form until it had moved the Fermi level."]}, "run_times": {"this_property": ["Our DFT code, r²SCAN single point (8 atoms, 98 k-points): 5 s on 4 vCPUs (Intel Xeon).", "Our DFT code, HSE06 single point with band energies (8 atoms, 98 k-points, bands at 1 k-point): 40 s on 16 vCPUs (Intel Xeon).", "Our DFT code, r²SCAN single point with band energies (8 atoms, 196 k-points, bands at 4 k-points): 10 s on 4 vCPUs (Intel Xeon).", "Our DFT code, r²SCAN DFPT Γ-point phonons, permittivity and Born charges with their ground state (8 atoms, 162 k-points, further k-points of its own for the field's response): 20 s on 16 vCPUs (Intel Xeon).", "pydefect, finite-size charge corrections, 16 runs: 1 to 3 s each on 4 vCPUs, summing to 33 s.", "Its runs, timed or not, include those on the perfect crystal, and any on an element, but not those behind its hull of competing phases."]}}